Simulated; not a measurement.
{"formula": "Cu3Te2S", "space_group": "Cmcm", "property": "electric field gradients and quadrupole couplings", "method": {"name": "r²SCAN", "program": "dft", "known_error": "In our tests on 74 crystals, 83 quadrupole couplings of various elements lay typically 10% from the measured ones, and within 25% four times in five, though small ones can be far off."}, "notes": ["The gradients are for atoms at rest. Vzz is the tensor's principal value of largest size. A coupling is the size of eQVzz/h, for the isotope's tabulated quadrupole moment Q (Stone, IAEA, INDC(NDS)-0833, 2021). A site's number counts its element's sites in the structure's order.", "Spin–orbit coupling is left out, which can move the gradients at and beside Te. In our tests it moved some heavy elements' by next to nothing, and Bi's in Bi₂Se₃ by over half."], "caution": "Some of these results are doubtful; see the notes after them.", "structure": {"cell": {"a": 3.981, "b": 7.196, "c": 17.977}, "sites": [["Cu", "4c", 0, 0.0813, 0.25], ["Cu", "8f", 0, 0.1473, 0.63], ["Te", "8f", 0, 0.4784, 0.5765], ["S", "4c", 0, 0.7553, 0.25]], "relaxed_in": "r²SCAN", "starting_structure": "a calculated one, made by putting other elements into a structure from the Materials Project or the Crystallography Open Database and relaxing it with the learned potential PET-OMat"}, "values": {"sites": {"Cu1": {"Vzz_1e21_V_per_m2": 5.47, "asymmetry": 0.21, "Vzz_axis": "along c", "isotope": "63Cu", "quadrupole_coupling_size_MHz": 29.1, "highest_NQR_line_MHz": 14.7}, "Cu2": {"Vzz_1e21_V_per_m2": -2.24, "asymmetry": 0.64, "Vzz_axis": "towards a neighbouring S", "isotope": "63Cu", "quadrupole_coupling_size_MHz": 11.9, "highest_NQR_line_MHz": 6.35}, "Te": {"Vzz_1e21_V_per_m2": 53.7, "asymmetry": 0.18}, "S": {"Vzz_1e21_V_per_m2": -1.39, "asymmetry": 0.67, "isotope": "33S", "quadrupole_coupling_size_MHz": 2.33, "highest_NQR_line_MHz": 1.25}}}, "ground_state": {"method": "r²SCAN", "program": "dft", "energy_above_hull_meV_per_atom": 12, "magnetic_order": "none"}, "notes_on_the_results": {"notes": ["By Löwdin's projections, Cu1's d orbitals hold 9.77 electrons, and dxy + dx²−y² − (dxz + dyz)/2 − dz² is −0.05, with z along the axis of Vzz; Cu2's d orbitals hold 9.76 electrons, and dxy + dx²−y² − (dxz + dyz)/2 − dz² is +0.02, with z along the axis of Vzz. These counts move charge from anions to cations, so they compare only between sites with like neighbours, and to about 0.03 electron. A positive imbalance makes Vzz more positive, but uneven p orbitals, which aren't counted, often outweigh it.", "At Te and S, a coarser mesh of k-points may change the gradient by up to a quarter, or by 0.04 × 10²¹ V/m² where it is small."]}, "run_times": {"this_property": ["r²SCAN single point with electric field gradients, 2 runs (12 atoms): 14 s (441 k-points) and 21 s (768 k-points) on 16 vCPUs (AMD EPYC).", "r²SCAN single point (12 atoms, 441 k-points): 18 s on 16 vCPUs (AMD EPYC).", "Together these used 14 vCPU-minutes."]}}